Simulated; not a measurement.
{"formula": "Ba2Co4Ge3As", "space_group": "Amm2", "property": "relaxed structure and formation energy", "method": {"name": "r²SCAN", "program": "dft", "known_error": "On magnetic metals in our tests, it missed measured formation enthalpies by 0.08 eV per atom and volumes by 2% on average. Its competing phases and elements may have used any of our builds. Put on one zero, their energies agreed within 0.13 meV per atom in nine of ten, but about one magnetic run in fifty ended in another state."}, "notes": ["A learned potential took the relaxation's first steps, and DFT finished it. No distortion of lower symmetry was looked for, except any that an order of spins or orbitals brings, so the crystal may be unstable against one.", "The hull is built from a list of measured and predicted phases of these elements, in the same method. Most of those were relaxed by a learned potential and then loosely by DFT, which in a few left the potential's cell as it was.", "In our tests the cohesive energies of 22 transition metals missed by 0.4 eV per atom on average, and a compound carries its elements' errors in proportion.", "The states at the Fermi level are averaged over about 0.1 eV.", "A label such as Ba1 counts that element's sites, in the structure's order.", "Our list of phases has no other structure of this formula, so none was compared.", "r²SCAN puts the magnetic metals Cr, Fe and Co too low in energy beside many of their compounds, so one that has been made can seem unstable, most of all where that element is among its competing phases. In our tests, the formation energies of CoSb, Co₂P, Zr₂Co, HfCo₂, FeGe, FeSi and Cr₃Si lay about 0.1 to 0.2 eV per atom above measured ones, but those of Pt's alloys with Cr or Fe (CrPt₃, FePt, FePt₃ and Fe₃Pt) lay about as far below.", "r²SCAN can give a metal moments that are too large, or that the real one lacks, and can choose the wrong order."], "structure": {"cell": {"a": 5.71, "b": 5.773, "c": 12.304}, "sites": [["Ba", "2a", 0, 0, 0], ["Ba", "2b", 0.5, 0, 0.5016], ["Co", "8f", 0.2509, 0.247, 0.249], ["Ge", "2a", 0, 0, 0.3457], ["Ge", "2a", 0, 0, 0.655], ["Ge", "2b", 0.5, 0, 0.8432], ["As", "2b", 0.5, 0, 0.1529]], "relaxed_in": "r²SCAN", "before_relaxation": {"source": "a calculated one, made by putting other elements into a structure from the Materials Project or the Crystallography Open Database and relaxing it with the learned potential PET-OMat", "space_group": "Amm2", "cell": {"a": 5.626, "b": 5.623, "c": 12.741}, "sites": [["Ba", "2a", 0, 0, 0], ["Ba", "2b", 0.5, 0, 0.5005], ["Co", "8f", 0.252, 0.2475, 0.2482], ["Ge", "2a", 0, 0, 0.3444], ["Ge", "2a", 0, 0, 0.6549], ["Ge", "2b", 0.5, 0, 0.8436], ["As", "2b", 0.5, 0, 0.1537]]}}, "values": {"formation_energy_eV_per_atom": -0.408, "energy_above_hull_meV_per_atom": 71, "cohesive_energy_eV_per_atom": 4.16, "band_gap_eV": 0.0, "states_at_fermi_level_per_eV_per_atom": 0.27, "unenhanced_sommerfeld_coefficient_mJ_per_K2_per_mol_of_atoms": 0.63, "density_g_per_cm3": 6.58, "volume_Å3_per_atom": 20.28, "magnetic_order": "antiferromagnetic", "kind_of_order_is_decided_in_this_method": true, "net_moment_μB_per_formula_unit": 0.0, "dimensions_of_bonding": 3, "is_polar": true, "nearest_neighbours_Å": {"Co–As": 2.34, "Co–Ge": 2.35, "Ba–As": 3.42}, "neighbours": {"Ba1 and Ba2": "2 As at 3.42 to 3.43 Å, 6 Ge at 3.42 to 3.48 Å, 8 Co at 3.66 to 3.70 Å and 4 Ba at 4.06 Å", "Co": "1 As at 2.34 Å, 3 Ge at 2.35 Å, 4 Co (2 at 2.85, 1 at 2.86 and 1 at 2.92 Å) and 4 Ba (1 at 3.66, 1 at 3.67 and 2 at 3.70 Å)", "Ge1, Ge2 and Ge3": "4 Co at 2.35 Å and 4 Ba at 3.42 to 3.48 Å", "As": "4 Co at 2.34 Å and 4 Ba (2 at 3.42 and 2 at 3.43 Å) [AsCo₄Ba₄ square antiprism]"}, "shortest_distances_of_other_pairs_Å": {"Ge–Ge": 3.68}, "lowest_mixture_of_other_formulas": [{"formula": "CoGe", "space_group": "Pnma", "share_of_atoms": 0.3, "formation_energy_eV_per_atom": -0.104, "structure_is_by_analogy": true}, {"formula": "Co", "share_of_atoms": 0.25}, {"formula": "Ba5As4", "space_group": "Cmce", "share_of_atoms": 0.225, "formation_energy_eV_per_atom": -1.357, "structure_is_by_analogy": true}, {"formula": "BaGe2", "space_group": "Pnma", "share_of_atoms": 0.225, "formation_energy_eV_per_atom": -0.631, "structure_is_from": "the Materials Project"}], "energy_above_that_mixture_meV_per_atom": 71}, "notes_on_the_results": {"notes": ["The formation energy is relative to bcc Ba, ferromagnetic fcc Co (lower in r²SCAN than its usual form), diamond Ge and black As (not its usual form).", "Its electrons could fill whole bands, but these overlap the next by at least 1.46 eV."]}, "run_times": {"relaxation_and_ground_state": ["r²SCAN single point, 7 runs (10 atoms): from 22 s (216 k-points, light settings) to 54 s (216 k-points, spin-polarised, light settings) on 4 vCPUs (AMD EPYC), summing to 3.8 min.", "r²SCAN single point, 28 runs (spin-polarised): from 19 s (10 atoms, 256 k-points, light settings) to 98 s (10 atoms, 504 k-points) on 16 vCPUs, summing to 16 min.", "r²SCAN relaxation, 5 runs: from 19 s (10 atoms, 200 k-points, 5 steps) to 72 s (20 atoms, 100 k-points, spin-polarised, 8 steps) on 16 vCPUs (AMD EPYC), summing to 3.8 min.", "r²SCAN single point with band energies (20 atoms, 252 k-points, bands at 107 k-points, spin-polarised): 1.8 min on 16 vCPUs (AMD EPYC).", "Together these used 6.1 vCPU-hours."]}}